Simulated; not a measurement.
{"formula": "CaAg3Sb2", "space_group": "Immm", "property": "orbital make-up of the electronic states", "method": {"name": "r²SCAN, with Löwdin's projections of the states", "program": "our DFT code", "known_error": "In our tests on 61 crystals, our DFT code and VASP agreed within 0.05 eV on a centre and 1 point on a share nine times in ten, but another choice of orbitals often changes a share by 10 to 60% of itself, and typically moves a centre by 0.1 eV, or by 0.3 for an early metal's d and 0.7 for a metal's p."}, "notes": ["Our DFT code projects the states on free atoms' orbitals, made orthogonal by Löwdin's method, and our own script averages over energy, so counts and shares are approximate.", "A shell's centre is the mean energy of the middle 80% of its filled states, over all its element's atoms, and its marks are the means around their 10% and 90% points. Its count includes its share of the bonds, so a formally empty shell has one too.", "Energies are from the Fermi level, and states are counted down to −12 eV, or −17 for Sb 5s and Sb 5p. A shell may have gaps between its marks, so its centre is a mean and needn't be a level. Weight in a distant band can pull a mark far out, and the centre too.", "Densities of states are of both spins, and are converged to about 5%, except beside narrow peaks and in dips. Those at the Fermi level are averaged over about 0.1 eV, so beside a steep edge they take in its tail.", "The rest of the states lies in shells that aren't named, such as most elements' outer s, or in no orbital, as between the atoms. Most metals' empty p shells aren't projected on, so their neighbours' counts and shares take in part of that weight.", "The empty d shell of Ca is projected on for the shares, and not for the counts.", "The d shell of Ca is wide enough to take in part of the neighbours' states, so its weight at the Fermi level can be too high.", "These states are calculated without spin–orbit coupling, which would split Sb 5p."], "structure": {"cell": {"a": 4.659, "b": 8.52, "c": 14.229}, "sites": [["Ca", "4i", 0, 0, 0.1366], ["Ag", "4g", 0, 0.341, 0], ["Ag", "8l", 0, 0.2257, 0.3109], ["Sb", "4h", 0, 0.3318, 0.5], ["Sb", "4j", 0.5, 0, 0.3134]], "relaxed_in": "r²SCAN", "starting_structure": "a calculated one from the Alexandria database"}, "values": {"filled_shells": {"Ag 4d": {"electrons_per_atom": 9.9, "centre_eV": -5.4, "lower_mark_eV": -6.2, "upper_mark_eV": -4.2}, "Sb 5s": {"electrons_per_atom": 1.8, "centre_eV": -10.03, "lower_mark_eV": -11.6, "upper_mark_eV": -4.6}, "Sb 5p": {"electrons_per_atom": 4.2, "centre_eV": -3.41, "lower_mark_eV": -6.2, "upper_mark_eV": -1.1}}, "states_at_the_fermi_level_per_eV_per_atom": 0.14, "mean_states_per_eV_per_atom_in_ranges_from_the_fermi_level": {"−1.5 to 0 eV": 0.22, "−0.3 to 0 eV": 0.073, "0 to 0.3 eV": 0.29, "0 to 1.5 eV": 0.36}, "shares_at_the_fermi_level_percent": {"Sb 5p": 29, "Ca 3d": 18, "Sb 5s": 8, "Ag 4d": 6, "the rest": 39}, "states_at_the_fermi_level_per_eV_per_atom_of_its_element": {"Ca 3d": 0.15, "Ag 4d": 0.017, "Sb 5s": 0.034, "Sb 5p": 0.13}}, "ground_state": {"method": "r²SCAN", "program": "our DFT code", "energy_above_hull_meV_per_atom": 86, "magnetic_order": "none"}, "notes_on_the_results": {"notes": ["Within 1.5 eV of the Fermi level the density of states, per eV and atom and averaged over about 0.1 eV, is highest (0.54) at the upper end of that range. Within 1.5 eV of the Fermi level it is lowest (0.068) at −0.15 eV."]}, "run_times": {"this_property": ["Our DFT code, r²SCAN single point with density of states, 2 runs (12 atoms, 8×8×8 k-mesh, 15×15×15 k-mesh for the density of states): 81 s to 2.3 min each on 16 vCPUs (Intel Xeon).", "Of these, the runs added for the analysis of the shells (methods run: r²SCAN) used 22 vCPU-minutes.", "Of these, the runs added for the analysis of the Fermi level (methods run: r²SCAN) used 37 vCPU-minutes.", "A calculation may also rest on runs that weren't added for it."]}}